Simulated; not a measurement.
{"material": "Ag(001) on Sr-ended SrHfO₃(101) (orthorhombic perovskite structure)", "family": "metal films on oxides and halides", "design": {"metal": "Ag(001)", "substrate": "SrHfO3(101):Sr"}, "interface": "Ag(001) on Sr-ended SrHfO₃(101) (orthorhombic perovskite structure)", "metal_structure": "fcc", "model": "A clean film on a clean face, at 0 K. It is strained to a common cell with at least six of its atoms to a layer, and never to a smaller one or a multiple of that, even where the two lattices match, so it usually meets the face at many different sites. The work of adhesion is the work to part them, or twice the metal's surface energy if that is less. The contact angle follows from it by the Young–Dupré equation.", "method": "r²SCAN+rVV10 with PAW at 450 eV, in the DFT code. The learned potential PET-MAD searched for the face's reconstruction and the film's placing, and DFT relaxed the lowest that it found, with the ceramic's lower half held and the film's outer layers rigid. There is no dipole correction. Each material's crystal and surface energy, and an insulator's band edges, were calculated once beforehand, and aren't among this design's timed runs.", "check_against_measurements": {"summary": "The work of adhesion was compared with published wetting, mostly read at second hand (Harding 1970, Ogino 1973, Li 1992, Gladkikh 2015, and others). Nearly all is of liquid drops, whose works were divided by 0.78, the median ratio of the liquids' measured tensions to the calculated surface energies. On 46 pairs, changes were 0.73 J/m² off, against 0.84 for predicting none, but changes of substrate alone were no better than predicting none, and Fe, Co and Ni on silica came out about 1 J/m² too low. So the least change is supported only for a change of metal. A single contact angle, fitted to all pairs, does better, at 0.60. Pairs that reacted in the laboratory were left out, though some are allowed here, such as Ti on MgO. The angle was not scored, and the height and the barrier are unchecked. Three pairs that were found later, on Y₂O₃ and BaTiO₃, were missed by 0.4 to 0.6 J/m², and leave those figures nearly as they are. Only 16 of the listed crystals were compared, so the rest are unchecked, as are films of Sb, Bi and compounds.", "properties": {"work of adhesion": {"bar": "missed, with an error in a change of 0.73 J/m² where at most 0.45 was allowed, and 73% of signs right where 80% were needed", "least_change_taken_as_resolved": "0.8 J/m²"}}, "failed": {"a work of adhesion's change between two substrates": "an error in a change of 0.68 J/m², against a bar of 0.45 and 0.60 for predicting no change"}}, "warnings": ["This face's ending names its highest atoms, or an ionic crystal's highest cation, which needn't make up its whole outer plane."], "work_of_adhesion_J_per_m2": 0.82, "work_to_part_J_per_m2": 0.82, "work_to_part_before_sides_relax_J_per_m2": 0.99, "work_to_part_by_PET_MAD_J_per_m2": 0.5, "given_back_as_sides_relax_J_per_m2": {"film": 0.16, "ceramic": 0.01}, "contact_angle_degrees": 112, "metal_surface_energy_J_per_m2": 1.29, "ceramic_surface_energy_mean_of_both_faces_J_per_m2": 1.5, "first_layer_above_highest_ceramic_atom_angstrom": 2.64, "first_layer_to_nearest_ceramic_atom": {"Ag–O": {"least_angstrom": 2.43, "mean_angstrom": 3.19, "film_atoms": 8, "film_atoms_near_the_least": 4, "near_means_within_angstrom": 0.35}, "Ag–Hf": {"least_angstrom": 4.43, "mean_angstrom": 5.05, "film_atoms": 8, "film_atoms_near_the_least": 4, "near_means_within_angstrom": 0.35}, "Ag–Sr": {"least_angstrom": 2.99, "mean_angstrom": 3.38, "film_atoms": 8, "film_atoms_near_the_least": 4, "near_means_within_angstrom": 0.35}}, "in_the_top_angstrom_of_a_cell_of_the_bare_face": "4 O and 4 Sr", "area_angstrom2": 66.4, "film_principal_strains": [0.0007, -0.0014], "angle_as_laid_between_film_shortest_in_plane_bond_and_face_shortest_repeat_degrees": 44.9, "k_mesh": [3, 3, 1], "electron_barrier_with_HSE06_edges_eV": 2.79, "ceramic_HSE06_gap_on_its_mesh_eV": 5.88, "barrier_range_over_the_middle_atoms_eV": 0.23, "barrier_definition": "The bulk's HSE06 conduction edge, lined up on the electrostatic potential at the slab's middle atoms, less the slab's r²SCAN+rVV10 Fermi level. The range is the span of those atoms' line-ups. That span is between single sites of a thin, relaxed slab, and isn't the mean's error. In 173 test designs the innermost atoms alone moved the mean by at most about 0.25 eV.", "bulk_HSE06_and_r2SCAN_edges_seconds_on_16_CPUs": 79, "crystals": ["SrHfO₃ is indexed in Pnma, with a = 5.781 Å, b = 8.139 Å, c = 5.754 Å, as DFT relaxed it. It started from the Materials Project's entry mp-3378, which PET-MAD relaxed first."], "structure_relaxed_by_PET_MAD": {"cell_angstrom": [[0.0, 8.139, 0.0], [-8.156, 0.0, 0.0], [0.0, 0.0, 30.541]], "elements": ["O", "O", "O", "O", "Hf", "Hf", "Hf", "Hf", "O", "O", "O", "O", "Sr", "Sr", "O", "O", "O", "O", "Sr", "Sr", "O", "O", "O", "O", "Hf", "Hf", "Hf", "Hf", "O", "O", "O", "O", "Sr", "Sr", "O", "O", "O", "O", "Sr", "Sr", "O", "O", "O", "O", "Hf", "Hf", "Hf", "Hf", "O", "O", "O", "O", "Sr", "Sr", "O", "O", "O", "O", "Sr", "Sr", "Ag", "Ag", "Ag", "Ag", "Ag", "Ag", "Ag", "Ag", "Ag", "Ag", "Ag", "Ag", "Ag", "Ag", "Ag", "Ag", "Ag", "Ag", "Ag", "Ag", "Ag", "Ag", "Ag", "Ag", "Ag", "Ag", "Ag", "Ag", "Ag", "Ag", "Ag", "Ag"], "positions_angstrom": [[-6.122, 2.038, 5.5], [-4.033, 4.129, 5.71], [-4.033, 8.087, 5.711], [-1.865, 6.107, 5.634], [-6.05, 0.064, 5.914], [-2.015, 8.111, 5.94], [-2.015, 4.103, 5.939], [-6.05, 4.012, 5.914], [-2.011, 2.037, 6.118], [-8.111, 0.047, 6.132], [-8.111, 4.029, 6.132], [-6.13, 6.108, 6.062], [-4.105, 6.106, 7.646], [-8.143, 6.106, 7.68], [-5.843, 3.756, 7.849], [-5.844, 0.319, 7.849], [-2.254, 7.852, 7.866], [-2.255, 4.36, 7.866], [-8.049, 2.038, 7.774], [-3.907, 2.037, 7.86], [-1.764, 2.035, 9.518], [-8.105, 4.385, 9.659], [-8.106, 7.824, 9.66], [-5.722, 6.105, 9.631], [-1.977, 0.008, 9.923], [-6.075, 0.005, 9.916], [-6.074, 4.066, 9.916], [-1.978, 4.063, 9.923], [-6.416, 2.035, 10.115], [-4.029, 0.302, 10.154], [-4.029, 3.768, 10.154], [-2.215, 6.104, 10.237], [-0.012, 6.106, 11.806], [-4.139, 6.105, 11.843], [-1.743, 3.76, 11.943], [-1.741, 0.309, 11.942], [-6.283, 7.84, 11.947], [-6.284, 4.368, 11.947], [-3.903, 2.035, 11.991], [-8.014, 2.036, 12.063], [-5.761, 2.036, 13.702], [-4.01, 4.424, 13.798], [-4.009, 7.784, 13.795], [-1.591, 6.104, 13.763], [-6.05, 8.12, 14.038], [-6.051, 4.088, 14.038], [-1.975, 0.007, 14.029], [-1.976, 4.062, 14.03], [-2.365, 2.035, 14.185], [-8.086, 0.35, 14.182], [-8.087, 3.719, 14.18], [-6.337, 6.104, 14.352], [-4.012, 6.108, 15.866], [-0.166, 6.1, 15.887], [-5.871, 3.76, 16.049], [-5.863, 0.311, 16.048], [-2.097, 7.844, 16.043], [-2.098, 4.368, 16.043], [-7.86, 2.034, 15.977], [-4.077, 2.036, 15.964], [-10.098, 8.116, 18.546], [-7.998, 6.119, 18.994], [-14.164, 8.191, 18.598], [-12.176, 6.113, 19.008], [-10.094, 4.117, 18.552], [-8.114, 10.183, 19.032], [-14.17, 4.045, 18.588], [-12.074, 10.188, 19.042], [-10.088, 10.189, 20.947], [-8.054, 8.143, 20.909], [-14.17, 10.186, 20.893], [-12.123, 8.144, 20.914], [-10.085, 6.116, 20.876], [-8.051, 4.09, 20.905], [-14.168, 6.118, 20.928], [-12.127, 4.09, 20.917], [-10.087, 8.152, 23.003], [-8.048, 6.117, 23.003], [-14.165, 8.152, 23.003], [-12.126, 6.117, 23.003], [-10.087, 4.082, 23.003], [-8.048, 10.187, 23.003], [-14.165, 4.082, 23.003], [-12.126, 10.187, 23.003], [-10.087, 10.187, 25.041], [-8.048, 8.152, 25.041], [-14.165, 10.187, 25.041], [-12.126, 8.152, 25.041], [-10.087, 6.117, 25.041], [-8.048, 4.083, 25.041], [-14.165, 6.117, 25.041], [-12.126, 4.083, 25.041]]}, "structure_relaxed_by_DFT": {"cell_angstrom": [[0.0, 8.139, 0.0], [-8.156, 0.0, 0.0], [0.0, 0.0, 30.541]], "elements": ["O", "O", "O", "O", "Hf", "Hf", "Hf", "Hf", "O", "O", "O", "O", "Sr", "Sr", "O", "O", "O", "O", "Sr", "Sr", "O", "O", "O", "O", "Hf", "Hf", "Hf", "Hf", "O", "O", "O", "O", "Sr", "Sr", "O", "O", "O", "O", "Sr", "Sr", "O", "O", "O", "O", "Hf", "Hf", "Hf", "Hf", "O", "O", "O", "O", "Sr", "Sr", "O", "O", "O", "O", "Sr", "Sr", "Ag", "Ag", "Ag", "Ag", "Ag", "Ag", "Ag", "Ag", "Ag", "Ag", "Ag", "Ag", "Ag", "Ag", "Ag", "Ag", "Ag", "Ag", "Ag", "Ag", "Ag", "Ag", "Ag", "Ag", "Ag", "Ag", "Ag", "Ag", "Ag", "Ag", "Ag", "Ag"], "positions_angstrom": [[-6.122, 2.038, 5.5], [-4.033, 4.129, 5.71], [-4.033, 8.087, 5.711], [-1.865, 6.107, 5.634], [-6.05, 0.064, 5.914], [-2.015, 8.111, 5.94], [-2.015, 4.103, 5.939], [-6.05, 4.012, 5.914], [-2.011, 2.037, 6.118], [-8.111, 0.047, 6.132], [-8.111, 4.029, 6.132], [-6.13, 6.108, 6.062], [-4.105, 6.106, 7.646], [-8.143, 6.106, 7.68], [-5.843, 3.756, 7.849], [-5.844, 0.319, 7.849], [-2.254, 7.852, 7.866], [-2.255, 4.36, 7.866], [-8.049, 2.038, 7.774], [-3.907, 2.037, 7.86], [-1.764, 2.035, 9.518], [-8.105, 4.385, 9.659], [-8.106, 7.824, 9.66], [-5.722, 6.105, 9.631], [-1.977, 0.008, 9.923], [-6.075, 0.005, 9.916], [-6.074, 4.066, 9.916], [-1.978, 4.063, 9.923], [-6.416, 2.035, 10.115], [-4.029, 0.302, 10.154], [-4.029, 3.768, 10.154], [-2.215, 6.104, 10.237], [-0.021, 6.105, 11.791], [-4.141, 6.105, 11.83], [-1.75, 3.761, 11.943], [-1.751, 0.311, 11.943], [-6.288, 7.843, 11.947], [-6.289, 4.368, 11.947], [-3.913, 2.035, 11.983], [-8.025, 2.035, 12.048], [-5.783, 2.036, 13.711], [-4.02, 4.41, 13.784], [-4.02, 7.802, 13.785], [-1.622, 6.106, 13.743], [-6.059, 8.12, 14.019], [-6.058, 4.092, 14.019], [-1.985, 0.007, 14.011], [-1.985, 4.065, 14.011], [-2.353, 2.036, 14.175], [-8.095, 0.329, 14.174], [-8.094, 3.744, 14.176], [-6.334, 6.106, 14.344], [-4.042, 6.104, 15.827], [-0.181, 6.107, 15.844], [-5.871, 3.768, 16.044], [-5.874, 0.306, 16.044], [-2.12, 7.842, 16.033], [-2.122, 4.371, 16.033], [-7.856, 2.035, 15.936], [-4.073, 2.036, 15.92], [-10.098, 8.119, 18.442], [-8.007, 6.112, 18.877], [-14.17, 8.169, 18.47], [-12.165, 6.114, 18.892], [-10.1, 4.104, 18.442], [-8.107, 10.184, 18.919], [-14.168, 4.052, 18.47], [-12.088, 10.181, 18.93], [-10.093, 10.184, 20.786], [-8.056, 8.139, 20.75], [-14.174, 10.181, 20.744], [-12.128, 8.14, 20.762], [-10.087, 6.111, 20.73], [-8.053, 4.087, 20.752], [-14.169, 6.115, 20.767], [-12.131, 4.087, 20.76], [-10.092, 8.149, 22.778], [-8.052, 6.114, 22.778], [-14.17, 8.149, 22.778], [-12.131, 6.114, 22.778], [-10.092, 4.079, 22.778], [-8.052, 10.184, 22.778], [-14.17, 4.079, 22.778], [-12.131, 10.184, 22.778], [-10.092, 10.184, 24.816], [-8.052, 8.149, 24.816], [-14.17, 10.184, 24.816], [-12.131, 8.149, 24.816], [-10.092, 6.114, 24.816], [-8.052, 4.079, 24.816], [-14.17, 6.114, 24.816], [-12.131, 4.079, 24.816]]}, "run_times": ["search of a film's placings with PET-MAD (92 atoms): 85 s on 16 vCPUs (AMD EPYC).", "r²SCAN+rVV10 relaxation of a slab, 5 runs (32 to 92 atoms): 47 to 286 s each on 16 vCPUs (AMD EPYC, Intel Xeon).", "r²SCAN+rVV10 levels of a slab (92 atoms): 67 s on 16 vCPUs (AMD EPYC)."]}